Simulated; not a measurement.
{"property": "migration barrier of a dopant or an impurity", "host": "Si", "host_structure": "diamond-cubic", "guest": "H", "defect": "interstitial H", "charge": 1, "unpaired_electrons": 0, "choice_of_charge": "A rough first look in r²SCAN tried the charges +1 and −1. This one was taken as the lowest of those over part of the gap. It needn't be the stable one at a given Fermi level.", "definition": "The highest point of the lowest path that was found on which the guest can travel without end in at least one direction, counted from the defect's lowest form (a form is a relaxed local minimum), at a fixed charge and spin. As for diffusion in equilibrium, the path needn't pass through that form, though a guest that starts there has to get out of it first. The guest may take a host atom's site while that atom stays beside it (within 3.3 Å for the lowest form, unless the path has a lower one, and about 4.7 Å on the way, or 0.3 Å more in the larger cell). It leaves out the energy to form the defect, and any trapping at others.", "method": "Plane-wave PAW DFT in our DFT code, on the host's r²SCAN lattice, with the supercell fixed and all atoms free. Forms were relaxed from many starts and joined by climbing-image elastic bands, in r²SCAN at 420 eV, in 64 sites with 2×2×2 k-points. The search then went on from its low forms and hops in 216 sites with one mean-value k-point. In all it took 34 relaxations and 13 bands in r²SCAN. r²SCAN's barrier is from single points on the deciding structures, at 520 eV with 2×2×2 k-points. HSE06's adds to each of those the change from r²SCAN to HSE06 in the 64-site cell, where both relaxed the forms and the bands. HSE06 had no search of its own. The barrier has no spin polarisation. Single points at 420 eV, with the searches' k-points, then tested the lowest form and the highest saddle against r²SCAN's triplet and, if that lay under 2.5 eV above, against a start with opposite spins. Warnings about magnetism can come from those. A charged cell has a uniform background, and no correction, which would nearly cancel in a barrier. There is no zero-point, thermal, spin–orbit or added dispersion term.", "known_errors": "Against measured barriers of interstitials, r²SCAN missed 13 in covalent semiconductors, mostly silicon, by 0.11 eV on average (at worst 0.75 too low); 5 of H, Li and He in TiO₂, SnO₂ and In₂O₃ by 0.42 eV on average (at worst 1.15 too low); and 10 loosely measured ones, most in nitrides, by 0.43 eV on average (at worst 1.15 too low). HSE06 did about as well. None was of a halogen or in HfO₂, ZrO₂ or Al₂O₃, and a measured barrier can include trapping or be along a harder direction. The search can miss a lower form or path. A second one, with other random starts and twice the effort, moved 3 of 97 barriers by over 0.1 eV. VASP, on the same structures, came within 0.02 eV of 18 r²SCAN barriers of closed-shell defects in hosts with a gap, on average, and 0.11 at worst.", "migration_barrier_eV": {"r2SCAN": 0.48, "HSE06": 0.51}, "r2SCAN_barrier_is_for_travel": "in all three dimensions", "directions": {"about": "These are r²SCAN's as relaxed, and those by extent count from form A. Directions and planes are in the conventional cell, and stand for their equivalents, which together may span more dimensions than one path does. All but the lowest had a lighter search, and so are upper bounds.", "r2SCAN_barriers_by_extent_of_travel_eV": {"in all three dimensions": 0.49}}, "path": {"about": "Structures and energies here are r²SCAN's as relaxed, before the final single points, and energies count from form A. A letter stands for all of a form's copies by symmetry, and a hop may be taken either way. Up to five of the lowest forms are listed, with those on the path. Other atoms than those named may lie well off their sites.", "forms": {"A": {"r2SCAN_energy_eV": 0.0, "is": "H between the sites. Nearest to the guest are 2 Si at 1.59 Å."}}, "hops": [{"hop": 1, "between": ["A", "A"], "largest_moves": "H by 1.9 Å", "r2SCAN_energies_along_it_eV": [0.0, 0.02, 0.19, 0.49, 0.19, 0.02, 0.0], "is_the_highest": true}], "a_sequence_of_hops_that_repeats": [1], "at_the_highest_saddle": "Nearest to the guest are 1 Si at 1.57 Å and 2 Si at 1.98 Å."}, "r2SCAN_as_relaxed_by_sites_in_the_supercell_eV": {"64": 0.47, "216": 0.49, "64, for the larger cell's form and saddle": 0.47}, "structures": {"about": "The cells are the host's r²SCAN ones. The atoms are those within 4.5 Å of the guest, in Å from it, as r²SCAN relaxed them. The saddle needn't lie beside the lowest form.", "space_group": "Fd-3m (227)", "conventional_cell_ang": [[5.444, 0.0, 0.0], [0.0, 5.444, 0.0], [0.0, 0.0, 5.444]], "supercell_ang": [[0.0, -16.332, 0.0], [-16.332, 0.0, 0.0], [0.0, 0.0, -16.332]], "lowest_form": ["H 0.00 0.00 0.00", "Si -0.91 0.92 0.92", "Si 0.92 -0.92 -0.91", "Si -0.70 -2.10 -2.10", "Si -2.10 2.11 -0.70", "Si 2.11 0.70 -2.10", "Si -2.10 -0.70 2.11", "Si 0.71 2.10 2.11", "Si 2.11 -2.10 0.71", "Si -2.04 -0.67 -3.41", "Si -3.41 0.67 -2.04", "Si -3.41 -2.04 0.68", "Si -2.03 -3.41 -0.66", "Si 0.68 2.04 -3.41", "Si -0.67 3.42 -2.04", "Si 3.42 2.04 -0.66", "Si 2.05 3.41 0.68", "Si -0.66 -2.04 3.42", "Si 0.68 -3.41 2.05", "Si 2.05 0.67 3.42", "Si 3.42 -0.67 2.05"], "highest_saddle": ["H 0.00 0.00 0.00", "Si -1.57 0.01 -0.01", "Si -0.03 -1.39 -1.41", "Si -0.03 1.41 1.39", "Si 1.31 -2.73 0.01", "Si 1.31 0.00 2.73", "Si 1.31 0.02 -2.75", "Si 1.31 2.75 -0.02", "Si 2.67 -1.35 1.35", "Si 2.67 1.37 -1.37", "Si -2.79 -1.41 1.41", "Si -2.80 1.43 -1.43", "Si 4.03 0.01 -0.01", "Si -1.39 -2.74 2.74", "Si -1.46 -2.73 -2.74", "Si -1.46 2.74 2.73", "Si -1.39 2.76 -2.76", "Si -0.06 -4.09 1.36", "Si -0.06 -1.36 4.09", "Si -0.06 1.37 -4.11", "Si -0.06 4.11 -1.37"]}, "warnings_in_any_run_including_those_set_aside": {"cutoff_below_recommended": "The cutoff of 420 eV is below the recommended 500 eV.", "lost_moment": "An atom or the cell lost its initial magnetic moment."}, "run_times": ["a first look at one charge, with several r²SCAN relaxations side by side, in our DFT code (65 atoms): 178 s on 16 vCPUs (AMD EPYC).", "a stretch of the search, which is many r²SCAN relaxations and elastic bands, in our DFT code, 2 runs (65 to 217 atoms): 1,073 to 1,494 s each on 16 vCPUs (AMD EPYC).", "r²SCAN single point, in our DFT code, 2 runs (65 atoms): 28 to 30 s each on 16 vCPUs (AMD EPYC).", "r²SCAN single point, at the higher cutoff and on the finer mesh, in our DFT code, 2 runs (217 atoms): 129 to 143 s each on 16 vCPUs (AMD EPYC).", "relaxations in r²SCAN and then in HSE06, in our DFT code (65 atoms): 104 s on 16 vCPUs (AMD EPYC).", "elastic bands in r²SCAN and then in HSE06, with their ends' relaxations, in our DFT code (65 atoms): 356 s on 16 vCPUs (AMD EPYC).", "HSE06 single point, in our DFT code (65 atoms): 73 s on 16 vCPUs (AMD EPYC).", "r²SCAN single points that test a closed shell against spin-polarised states, in our DFT code (217 atoms): 318 s on 16 vCPUs (AMD EPYC).", "r²SCAN and HSE06 single points that test a closed shell against spin-polarised states, in our DFT code, 2 runs (65 atoms): 414 to 459 s each on 16 vCPUs (AMD EPYC)."]}